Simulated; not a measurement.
{"material": "amorphous SiO₂/largely crystalline HfO₂ with an oxide layer of 75% Ca and 25% P", "family": "dipole layers between amorphous silica and largely crystalline hafnia", "design": {"dopant": "P", "codopant": "Ca", "share": 75}, "added_cations_1e14_per_cm2": {"Ca": 5.44, "P": 1.81}, "method": "Learned potentials made this structure. NEP89 quenched the two films, and PET-MAD relaxed them, and then, with every mass set to 25 u, melted the middle of the stack at 5000 K, held it at 3200 K for 4.5 ps, cooled it to 1400 K in 9 ps and then to 100 K, and relaxed it. r²SCAN at 500 eV (PAW, Γ point, dipole correction) then relaxed it for up to 12 steps, towards 0.12 eV/Å. Atoms tagged 0 stayed where the potentials put them, and those tagged 2 moved as one body. The undoped stacks' and crystalline oxides' values were calculated beforehand in the DFT code, with the same PAW files. A threshold shift is the vacuum step of a blank, which is the same stack with a layer of HfO₂, less this stack's. In trials with P alone, no chain of bonds joined the silica to the hafnia in 3 of 16 cells. The shift of such a cell is that of two separate faces with the oxide between them, and not of a bonded gate stack.", "check_against_measurements": "This method missed its check: for six elements, differences between mean shifts were 0.32 V off, where 0.25 was allowed and predicting no change gives 0.44. That supports a large change's direction, and not its size. The other quantities are unchecked. No measured shift was compared for Ca. No measured shift was compared for P.", "limits": "There is no silicon channel, gate metal or fixed charge, and the layer was put at the interface by hand. The potentials have no explicit long-range electrostatics. PET-MAD's energies favour large dipoles more than r²SCAN's do, so it probably exaggerates differences between layers. The slab's free faces can set its gap. The melt's height is fixed by an assumed volume for each oxide, which the added thickness mostly repeats.", "note": "This is one small glass. Its step scatters from glass to glass by 0.6 to 1.2 V, depending on the layer, so only the mean of many is a prediction. A state's shares are as the DFT code divides it among the atoms, and another division would give other shares.", "zero_of_the_shifts": "The blank only adds HfO₂ to HfO₂, which should shift nothing, yet its vacuum step lies 0.26 ± 0.05 V from that of the stack with no layer, for an unknown cause. So the zero of these shifts is unsure by about that much, and those from the blank were mostly more negative than the measured ones.", "threshold_shift_of_all_cells_V": {"mean": -0.69, "standard_error": 0.088, "cells": 128, "mean_from_the_stack_with_no_layer": -0.425}, "r2SCAN": {"vacuum_step_hafnia_less_silica_eV": -1.684, "slab_gap_eV": 3.719, "highest_filled_state_shares": {"O": 0.96, "Si": 0.0, "Hf": 0.02, "Ca": 0.01, "P": 0.01}, "lowest_empty_state_shares": {"O": 0.44, "Si": 0.0, "Hf": 0.56, "Ca": 0.0, "P": 0.0}, "threshold_shift_V": -0.174, "largest_force_left_eV_per_angstrom": 0.078, "dopants": {"Ca": {"effective_coordination_number": 4.92, "oxygen_bond_angstrom": 2.377, "share_of_its_oxygens_on_Si": 0.62, "share_of_its_oxygens_on_Hf": 0.54}, "P": {"effective_coordination_number": 3.86, "oxygen_bond_angstrom": 1.534, "share_of_its_oxygens_on_Si": 0.0, "share_of_its_oxygens_on_Hf": 0.88}}, "Si_O_Si_bridges": 40, "oxygens_on_one_Si": 16, "O_O_bonds": 0}, "structure_from_the_learned_potentials": {"cell_angstrom": [10.5, 10.5, 29.0], "elements": "O O Si O Si O O O O O Si Si O O O O O O O Si O O Si O O O O O Si O O O O Si O Si O Si O O Si O O O Si O O O Si O Si Si Si Si Si O O O O O O O O O Si Si Si Si O Si O Si Hf O O O Hf Hf O O O O O O Hf Hf O O O O O O O O O O O O O O O Hf Hf O O Hf Hf O O Hf Hf O O O Hf O O Hf Hf Hf O Hf O O O O O Hf O O Hf Hf O Hf O O O O Hf Hf O O Hf Hf O Ca O O O Ca Ca O P O O O O Ca P O Ca Ca O", "tags": "0001001101111000001110110011010100000101011001001011111111001111100000001122122121212221211112212222221121111222212211221121211222112111121211121111111111111111111", "positions_angstrom": [[3.497, 2.172, 6.312], [4.709, 10.22, 8.639], [0.591, 2.062, 8.674], [7.448, 2.593, 9.158], [2.102, 1.363, 6.322], [1.678, 7.81, 5.214], [0.736, 1.959, 10.28], [7.616, 1.309, 13.212], [9.574, 1.588, 8.33], [8.808, 0.987, 10.666], [6.072, 3.366, 9.194], [2.839, 7.108, 13.832], [5.516, 3.352, 10.711], [1.025, 2.388, 5.657], [9.637, 4.157, 6.405], [4.038, 8.484, 5.866], [7.383, 0.137, 8.281], [5.687, 0.768, 6.472], [4.554, 8.695, 10.618], [3.764, 5.126, 12.025], [9.737, 6.437, 10.601], [10.448, 8.305, 8.947], [4.759, 10.325, 10.252], [9.121, 7.947, 12.598], [1.365, 6.654, 7.595], [8.922, 6.267, 8.026], [7.811, 8.013, 9.756], [2.29, 7.768, 9.912], [2.509, 8.99, 5.972], [1.218, 3.969, 14.482], [2.26, 10.498, 5.447], [3.774, 1.044, 10.73], [4.19, 7.248, 8.243], [8.236, 1.189, 9.149], [9.948, 6.637, 5.68], [6.011, 10.142, 7.614], [7.526, 5.428, 5.986], [3.894, 7.386, 9.845], [5.747, 3.474, 6.387], [0.141, 0.131, 12.245], [4.978, 2.168, 6.927], [7.565, 5.86, 12.29], [10.13, 5.378, 12.891], [4.911, 2.234, 8.57], [9.001, 5.64, 6.534], [6.14, 9.667, 13.337], [5.216, 6.1, 6.347], [1.629, 1.094, 7.871], [10.32, 3.935, 13.631], [0.963, 3.523, 8.034], [6.29, 0.658, 12.661], [9.126, 7.269, 9.303], [5.871, 5.444, 16.644], [4.333, 2.436, 11.449], [9.081, 6.362, 12.138], [4.275, 6.06, 10.695], [1.608, 8.178, 13.898], [3.201, 3.6, 11.609], [6.573, 4.87, 8.44], [2.074, 9.091, 7.525], [10.106, 2.736, 12.518], [6.158, 0.172, 11.026], [9.27, 3.882, 14.891], [0.644, 1.991, 16.641], [10.202, 1.468, 11.469], [6.244, 4.941, 6.833], [4.938, 7.596, 6.875], [1.471, 7.997, 8.52], [6.199, 8.6, 7.147], [1.042, 6.544, 5.996], [1.518, 5.007, 5.712], [0.704, 3.779, 6.432], [9.632, 9.531, 19.568], [7.51, 2.641, 19.443], [6.235, 6.423, 21.97], [9.735, 3.9, 21.78], [6.382, 4.251, 19.601], [7.985, 5.308, 22.262], [7.981, 9.187, 23.716], [7.935, 7.691, 19.494], [6.235, 3.899, 21.779], [9.766, 4.228, 18.231], [2.734, 6.423, 21.972], [9.629, 1.055, 19.046], [4.484, 5.309, 22.262], [0.983, 0.06, 22.248], [7.988, 6.748, 23.782], [7.76, 10.2, 20.17], [9.734, 1.18, 21.962], [5.08, 1.817, 12.782], [10.473, 7.675, 19.208], [2.209, 4.143, 17.194], [4.72, 5.352, 20.187], [4.482, 9.188, 23.72], [4.485, 6.747, 23.786], [5.96, 9.746, 18.16], [6.232, 9.151, 21.767], [4.483, 3.934, 23.732], [9.735, 6.426, 21.96], [4.482, 1.492, 23.777], [9.735, 9.154, 21.765], [6.235, 7.898, 23.353], [3.94, 9.642, 18.03], [1.442, 10.135, 16.089], [2.734, 9.149, 21.766], [9.087, 6.256, 18.513], [9.658, 2.876, 19.73], [1.149, 2.678, 19.932], [6.104, 6.716, 15.657], [0.983, 5.308, 22.261], [9.735, 7.896, 23.348], [0.985, 3.934, 23.733], [0.984, 1.492, 23.779], [2.272, 8.334, 17.871], [2.734, 7.897, 23.353], [2.734, 1.175, 21.961], [0.261, 6.244, 16.768], [6.308, 8.678, 19.78], [9.734, 2.642, 23.36], [6.234, 2.641, 23.359], [4.209, 0.263, 20.05], [2.894, 1.782, 19.718], [7.983, 3.934, 23.735], [1.073, 9.929, 20.143], [2.733, 3.899, 21.777], [1.841, 5.973, 19.726], [4.273, 9.269, 16.126], [4.483, 0.059, 22.247], [0.98, 6.747, 23.783], [6.234, 1.175, 21.964], [0.383, 4.151, 16.41], [3.236, 4.922, 18.726], [7.984, 1.492, 23.781], [2.054, 7.963, 19.832], [4.205, 8.194, 19.501], [8.109, 5.158, 20.168], [9.879, 8.588, 15.485], [0.983, 9.187, 23.719], [1.302, 7.885, 16.05], [7.984, 0.062, 22.247], [4.79, 4.837, 13.196], [4.476, 5.711, 17.451], [5.545, 8.468, 14.949], [2.734, 2.641, 23.357], [4.3, 7.749, 13.557], [3.494, 3.911, 15.173], [2.641, 0.847, 17.893], [8.937, 9.598, 17.567], [2.538, 6.063, 12.592], [6.684, 7.91, 11.621], [7.51, 0.9, 18.118], [8.329, 7.25, 16.924], [1.854, 1.068, 16.41], [2.694, 6.524, 15.343], [2.912, 1.687, 15.544], [4.206, 3.115, 19.135], [5.779, 4.086, 15.786], [8.999, 10.012, 13.717], [8.649, 8.63, 16.403], [7.512, 9.233, 15.559], [0.698, 8.498, 11.797], [6.901, 4.106, 13.758], [6.968, 5.259, 17.89]]}, "structure_after_r2SCAN": {"cell_angstrom": [10.5, 10.5, 29.0], "elements": "O O Si O Si O O O O O Si Si O O O O O O O Si O O Si O O O O O Si O O O O Si O Si O Si O O Si O O O Si O O O Si O Si Si Si Si Si O O O O O O O O O Si Si Si Si O Si O Si Hf O O O Hf Hf O O O O O O Hf Hf O O O O O O O O O O O O O O O Hf Hf O O Hf Hf O O Hf Hf O O O Hf O O Hf Hf Hf O Hf O O O O O Hf O O Hf Hf O Hf O O O O Hf Hf O O Hf Hf O Ca O O O Ca Ca O P O O O O Ca P O Ca Ca O", "tags": "0001001101111000001110110011010100000101011001001011111111001111100000001122122121212221211112212222221121111222212211221121211222112111121211121111111111111111111", "positions_angstrom": [[3.497, 2.172, 6.312], [4.709, 10.22, 8.639], [0.591, 2.062, 8.674], [7.456, 2.597, 9.168], [2.102, 1.363, 6.322], [1.678, 7.81, 5.214], [0.748, 1.907, 10.27], [7.497, 1.362, 13.198], [9.574, 1.588, 8.33], [8.794, 0.946, 10.656], [6.075, 3.36, 9.193], [2.822, 7.045, 13.692], [5.513, 3.313, 10.712], [1.025, 2.388, 5.657], [9.637, 4.157, 6.405], [4.038, 8.484, 5.866], [7.383, 0.137, 8.281], [5.687, 0.768, 6.472], [4.546, 8.694, 10.605], [3.72, 5.078, 11.918], [9.757, 6.443, 10.572], [10.448, 8.305, 8.947], [4.734, 10.321, 10.241], [8.992, 7.882, 12.545], [1.365, 6.654, 7.595], [8.922, 6.267, 8.026], [7.803, 8.005, 9.742], [2.285, 7.761, 9.908], [2.509, 8.99, 5.972], [1.217, 3.91, 14.341], [2.26, 10.498, 5.447], [3.712, 1.014, 10.689], [4.19, 7.248, 8.243], [8.236, 1.189, 9.149], [9.948, 6.637, 5.68], [6.011, 10.142, 7.614], [7.526, 5.428, 5.986], [3.886, 7.387, 9.835], [5.747, 3.474, 6.387], [0.1, 0.083, 12.221], [4.978, 2.168, 6.927], [7.537, 5.733, 12.141], [10.1, 5.36, 12.843], [4.911, 2.234, 8.57], [9.001, 5.64, 6.534], [6.083, 9.663, 13.262], [5.216, 6.1, 6.347], [1.629, 1.094, 7.871], [10.305, 3.897, 13.531], [0.963, 3.523, 8.034], [6.199, 0.664, 12.626], [9.124, 7.274, 9.288], [5.87, 5.299, 16.445], [4.27, 2.414, 11.386], [9.033, 6.3, 12.073], [4.285, 6.042, 10.636], [1.594, 8.113, 13.749], [3.139, 3.582, 11.444], [6.573, 4.87, 8.44], [2.074, 9.091, 7.525], [10.052, 2.713, 12.427], [6.121, 0.23, 10.989], [9.265, 3.794, 14.789], [0.58, 1.871, 16.448], [10.195, 1.42, 11.435], [6.244, 4.941, 6.833], [4.938, 7.596, 6.875], [1.471, 7.997, 8.52], [6.199, 8.6, 7.147], [1.042, 6.544, 5.996], [1.518, 5.007, 5.712], [0.704, 3.779, 6.432], [9.587, 9.435, 19.374], [7.393, 2.491, 19.194], [6.156, 6.253, 21.77], [9.656, 3.73, 21.58], [6.318, 4.124, 19.379], [7.906, 5.137, 22.062], [7.902, 9.016, 23.516], [7.807, 7.463, 19.276], [6.156, 3.728, 21.578], [9.709, 4.095, 18.048], [2.656, 6.252, 21.772], [9.529, 0.941, 18.837], [4.405, 5.138, 22.062], [0.904, -0.11, 22.048], [7.909, 6.578, 23.582], [7.695, 10.019, 19.967], [9.655, 1.009, 21.762], [4.967, 1.798, 12.752], [10.397, 7.564, 19.042], [2.172, 3.986, 17.014], [4.65, 5.191, 19.995], [4.403, 9.017, 23.52], [4.406, 6.577, 23.585], [5.892, 9.576, 17.966], [6.153, 8.981, 21.567], [4.404, 3.764, 23.531], [9.656, 6.255, 21.76], [4.403, 1.322, 23.577], [9.656, 8.984, 21.565], [6.156, 7.727, 23.153], [3.866, 9.518, 17.879], [1.344, 10.02, 15.889], [2.656, 8.978, 21.566], [9.033, 6.115, 18.306], [9.537, 2.757, 19.539], [1.027, 2.544, 19.754], [5.992, 6.664, 15.575], [0.904, 5.138, 22.061], [9.656, 7.725, 23.147], [0.906, 3.764, 23.533], [0.905, 1.321, 23.579], [2.196, 8.222, 17.702], [2.656, 7.727, 23.153], [2.655, 1.004, 21.761], [0.226, 6.136, 16.629], [6.231, 8.497, 19.579], [9.656, 2.471, 23.16], [6.155, 2.47, 23.159], [4.111, 0.096, 19.849], [2.74, 1.592, 19.549], [7.904, 3.763, 23.535], [1.017, 9.842, 19.951], [2.654, 3.728, 21.577], [1.752, 5.823, 19.527], [4.163, 9.203, 15.954], [4.404, -0.112, 22.046], [0.901, 6.576, 23.582], [6.155, 1.005, 21.764], [0.342, 4.033, 16.265], [3.159, 4.725, 18.569], [7.905, 1.322, 23.581], [1.973, 7.802, 19.643], [4.134, 8.026, 19.314], [8.06, 4.956, 19.976], [9.82, 8.474, 15.282], [0.904, 9.016, 23.519], [1.248, 7.788, 15.881], [7.905, -0.109, 22.047], [4.726, 4.744, 13.089], [4.47, 5.387, 17.285], [5.474, 8.409, 14.835], [2.655, 2.47, 23.156], [4.292, 7.668, 13.402], [3.494, 3.768, 15.034], [2.553, 0.708, 17.698], [8.898, 9.437, 17.388], [2.49, 6.009, 12.461], [6.634, 7.792, 11.578], [7.438, 0.736, 17.904], [8.292, 7.104, 16.704], [1.783, 0.942, 16.216], [2.682, 6.47, 15.206], [2.85, 1.551, 15.356], [4.057, 2.923, 18.999], [5.837, 3.979, 15.536], [8.882, 9.981, 13.601], [8.605, 8.488, 16.211], [7.457, 9.123, 15.408], [0.61, 8.44, 11.726], [6.872, 3.877, 13.513], [6.975, 5.121, 17.682]]}, "run_times": ["melt and quench of 2 cells with the learned potential PET-MAD, 64 runs (163 atoms): 2,156 to 5,299 s each on 4 vCPUs (AMD EPYC, Intel Xeon).", "r²SCAN relaxation, 128 runs (163 atoms): 114 to 1,486 s each on 16 vCPUs (AMD EPYC, Intel Xeon).", "HSE06 single point, 4 runs (163 atoms): 415 to 686 s each on 16 vCPUs (AMD EPYC, Intel Xeon)."]}